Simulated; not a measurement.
{"formula": "SrSiO3", "space_group": "Pm-3m", "property": "point defect", "of": {"defect": "P on Si's site"}, "method": {"name": "r²SCAN supercell at one k-point, searched from several starting structures in PBEsol, corrected for its size, and set against HSE06's band edges", "program": "VASP 6.6.1, with our DFT code for the band edges and the permittivity, and pydefect 0.10.1 for the correction"}, "notes": ["Charges from +1 to −1 were calculated, in a supercell of 80 atoms whose images lie 10.3 Å apart. There, at one mean-value k-point, away from Γ, VASP relaxed ten defect structures with PBEsol, and then, with r²SCAN, the best at each charge that the defect held. A relaxation stops, often at its first step in the second functional, once it is predicted to gain under 4 meV more in the first or 8 meV in the second, and that gain is counted. One that runs out of steps may have up to 50 meV left. The size correction (after Kumagai and Oba) uses a static permittivity of 21.", "The remaining notes are on the crystal's structure and ground state.", "The gap in r²SCAN is typically 20 to 30% too narrow, by our tests."], "caution": "Some of these results are doubtful; see the notes after them.", "structure": {"cell": {"a": 3.658}, "sites": [["Sr", "1a", 0, 0, 0], ["Si", "1b", 0.5, 0.5, 0.5], ["O", "3c", 0, 0.5, 0.5]], "relaxed_in": "r²SCAN", "starting_structure": "a calculated one from the Materials Project"}, "values": {"host_band_gap_eV": 4.71, "stable_charges": [1, -1], "transition_levels": [{"charges": "+1/-1", "above_valence_band_eV": 3.71, "below_conduction_band_eV": 1.0}], "formation_energy_with_fermi_level_at_valence_band_top_eV": {"+1": 0.07, "0": 3.89, "-1": 7.5}, "formation_energy_with_fermi_level_in_mid_gap_eV": 2.43, "growth_for_these_energies": {"favours_the_defect": "most", "chemical_potentials_from_elements_at_0_K_eV": {"P": -0.06, "Si": -1.07}, "in_equilibrium_with": ["the phases into which the crystal would decompose, in its place", "solid SiO₂ from the Materials Project", "solid Sr₂SiO₄ from the Materials Project", "solid SrP₇ (structure by analogy)", "solid Sr₃(PO₄)₂ from the Materials Project"]}, "capture_of_a_carrier": {"charge_before": -1, "captures": "hole", "zero_phonon_line_eV": 3.61, "relaxation_energy_eV": 1.47, "mean_phonon_energy_meV": 91, "huang_rhys_factor": 16.1, "classical_barrier_to_nonradiative_capture_eV": 0.77, "emission_peak_if_radiative_eV": 2.14, "emission_width_at_300_K_eV": 0.89}}, "ground_state": {"method": "r²SCAN", "program": "our DFT code", "energy_above_hull_meV_per_atom": 278, "magnetic_order": "none"}, "notes_on_the_results": {"notes": ["Aligned by the mean electrostatic potential, HSE06's valence-band top lies 0.89 eV below r²SCAN's, and its conduction-band bottom 0.08 eV above r²SCAN's, whose gap is 3.74 eV with the supercell's settings. Unless it is said below, a deep level stays put while those edges move, so its depth changes by that edge's shift.", "The level (+1/−1) takes more than one electron at once (negative U), and there the charge 0 lies 0.11 eV higher.", "At a charge of +1, it has 6 O at 1.75 Å, where Si had 6 O at 1.83 Å. At a charge of −1, it has 3 O at 1.71 Å, where Si had 6 O at 1.83 Å (of which 3 O are now 2.29 Å away), and lies 0.3 Å off the site.", "These energies put the crystal 222 meV per atom above its competing phases of other formulas, so it is taken as level with them, which narrows the chemical potentials' range or fixes them.", "At a charge of −1 the defect can capture a hole from the valence-band top, which frees 3.61 eV. The atoms then move, by 1.4 amu^½ Å in mass-weighted distance, and give 1.47 eV to phonons, so the emission peaks at 2.14 eV. Of that relaxation, 0.48 eV is the correction for the cell's size, mostly for the ions' polarisation beyond it. The motion and its forces are only those within the cell. By the forces that set off that motion, the phonons' mean energy is 91 meV, and so the Huang–Rhys factor is 16. That makes the band 0.86 eV wide at half its height in the cold, and 0.89 eV at 300 K. The two states' parabolas cross 0.77 eV up, which is the classical barrier to capture without light. Any error in HSE06's gap passes into these energies. This capture is at the level (0/−1), 3.61 eV above the valence-band top and 1.11 eV below the conduction-band bottom. That isn't among the levels above, since the state at a charge of 0 misses being stable by 0.11 eV where it comes nearest. In that state, with one unpaired electron and 45% of the atoms' spin on one P, it has 3 O at 1.61 Å, where Si had 6 O at 1.83 Å (of which 3 O are now 2.20 Å away), and lies 0.3 Å off the site. Stiff modes rule the phonons' mean energy, so the Huang–Rhys factor is a lower bound. The hole is taken from its band's edge, though by this method it first traps itself in this crystal, by 0.32 eV, which would lower the zero-phonon line by as much. In our tests in GaN, this method's emission peaks were 0.15 to 0.9 eV too low.", "O₂ is taken as no richer than at 1000 K and 1 bar, and all else is at 0 K. No growth is in equilibrium with so unstable a crystal. Its own atoms' chemical potentials are on average 0.22 eV higher than those that are used, and one element's may be many times that, which would shift the formation energies, but not the levels.", "Only the nearest neighbours are listed, so longer bonds may be left out. HSE06 often makes so wide a gap too narrow, by a few tenths of an eV or, in the widest, by over 2 eV, so levels may lie further from one edge or both than is given, and one just inside the true gap may be missed. The edges' error also passes into the formation energies of charged states, and of those with a shallow or localised carrier.", "The remaining notes are on the crystal's structure and ground state.", "The crystal lies 278 meV per atom above another structure of this formula, a measured one (COD 2006166) in space group C2/c."], "on_the_method": {"known_error": "Twenty donors' levels were 0.15 eV from measured ones on average, but the seven deeper than 0.1 eV were 0.4 off and the worst 1.4; formation energies were 0.5 eV off for Schottky and Frenkel pairs, nearly all in halides, and a like calculation of neutral oxygen vacancies was 0.8 eV off."}}, "run_times": {"this_property": ["Our DFT code, r²SCAN single point (5 atoms, 256 k-points): 5 s on 4 vCPUs (Intel Xeon Platinum 8259CL).", "Our DFT code, HSE06 single point with band energies (5 atoms, 5×5×5 k-mesh, bands at 1 k-point): 6 s on 16 vCPUs (AMD EPYC).", "Our DFT code, r²SCAN single point with band energies (5 atoms, 500 k-points, bands at 4 k-points): 5 s on 4 vCPUs (AMD EPYC).", "Our DFT code, r²SCAN DFPT Γ-point phonons, permittivity and Born charges with their ground state (5 atoms, 256 k-points, further k-points of its own for the field's response): 11 s on 4 vCPUs (AMD EPYC).", "pydefect, finite-size charge corrections, 10 runs: 2 to 3 s each on 4 vCPUs (Intel Xeon), summing to 21 s.", "Its runs, timed or not, include those on the perfect crystal, and any on an element, but not those behind its hull of competing phases."]}}